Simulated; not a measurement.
{"formula": "C11H13NO4", "space_group": "P-1", "property": "refractive index and optical absorption", "method": {"name": "r²SCAN+rVV10 by independent particles, moved to HSE06's gap, without excitons, local fields, phonons or spin–orbit coupling", "program": "dft", "known_error": "In our tests on three crystals of molecules or rare-gas atoms the refractive index was 6 to 9% too high, partly because their relaxed cells are denser than the measured ones."}, "notes": ["Local fields, which are strong in a molecule or a molecular ion, would lower the index most along its bonds, and can halve the birefringence, though they hardly changed a carbonate's.", "The onsets rest on HSE06's gap, which is too narrow in such crystals, and leave out excitons, which lower a real edge and so take back much of that error, or reverse it. In our two tests, that gap lay 0.3 and 0.4 eV above the measured edge of absorption.", "Coordinates of k are in the reciprocal axes of the conventional cell.", "The remaining notes are on the crystal's structure and ground state.", "In a crystal of molecules, the gap in r²SCAN+rVV10 was typically 35 to 45% narrower than by G₀W₀ in our tests."], "caution": "The crystal's structure or ground state is in some doubt; see the notes after the results.", "values": {"refractive_index_at_long_wavelengths": 1.74, "electronic_permittivity": 3.03, "refractive_index_at_589_nm": 1.79, "refractive_index_at_589_nm_by_polarisation": {"nearly perpendicular to the bc plane": 1.52, "at 11° from b": 1.89, "at 12° from c": 1.93}, "birefringence_at_long_wavelengths": 0.354, "birefringence_at_589_nm": 0.411, "abbe_number": 20, "onset_of_direct_absorption_at_1_per_μm_eV": 4.05, "onset_above_band_gap_eV": 0.16, "onset_of_direct_absorption_at_10_per_μm_eV": 4.15, "direct_absorption_at_589_nm_per_μm": 0, "efficiency_of_an_ideal_solar_cell_0.5_μm_thick_by_direct_absorption_percent": 0.0}, "structure": {"cell": {"a": 6.946, "b": 8.729, "c": 9.687, "alpha": 69.33, "beta": 98.95, "gamma": 72.05}, "sites": [["C", "2i", 0.1785, 0.4629, 0.3283], ["C", "2i", 0.1995, 0.27, 0.0392], ["C", "2i", 0.2298, 0.1885, 0.5232], ["C", "2i", 0.2528, 1.0032, 0.5624], ["C", "2i", 0.2751, 0.977, 0.0664], ["C", "2i", 0.2532, 0.9422, 0.4472], ["C", "2i", 0.2965, 0.86, 0.9805], ["C", "2i", 0.2739, 0.8852, 0.714], ["C", "2i", 0.2745, 0.7697, 0.4777], ["C", "2i", 0.2998, 0.7096, 0.7446], ["C", "2i", 0.299, 0.6534, 0.6274], ["H", "2i", 0.024, 0.5396, 0.332], ["H", "2i", 0.0471, 0.2851, 0.0631], ["H", "2i", 0.1933, 0.5094, 0.2122], ["H", "2i", 0.1374, 0.9787, 0.1099], ["H", "2i", 0.1894, 0.3976, 0.9573], ["H", "2i", 0.3028, 0.4702, 0.4059], ["H", "2i", 0.2427, 0.0806, 0.7882], ["H", "2i", 0.2352, 1.0343, 0.3321], ["H", "2i", 0.3225, 0.2246, 0.1468], ["H", "2i", 0.2741, 0.7266, 0.3857], ["H", "2i", 0.3234, 0.6182, 0.8612], ["H", "2i", 0.4167, 0.9115, 0.167], ["H", "2i", 0.3195, 0.5166, 0.6544], ["O", "2i", 0.2067, 0.2796, 0.3743], ["O", "2i", 0.2322, 0.2557, 0.6149], ["O", "2i", 0.2501, 0.1501, 0.9697], ["O", "2i", 0.3332, 0.7019, 0.0502], ["N", "2i", 0.2662, 0.9491, 0.8268]], "relaxed_in": "r²SCAN+rVV10", "starting_structure": "a measured one from the Crystallography Open Database"}, "ground_state": {"method": "r²SCAN+rVV10", "program": "dft", "energy_above_hull_meV_per_atom": 201, "magnetic_order": "none"}, "notes_on_the_results": {"notes": ["Every transition is moved up by 0.77 eV, which makes the least direct gap 4.03 eV, as in HSE06. The band gap in HSE06 is 3.89 eV, and without phonons nothing is absorbed between the two.", "The transition across r²SCAN+rVV10's least direct gap, at a point near k = (0.43, 0.53, −0.33), is forbidden or nearly so: its Kane energy 2|p|²/m is under 0.01 eV. The first transition at that point whose mean Kane energy is 1 eV or more lies 1.18 eV higher.", "Some polarisation reaches 1 per μm at 4.03 eV, and at 4.79 eV all of them do, a spread of 0.76 eV. The first polarisation lies at 53° from b and the last at 34° from c, 34° apart. In between, the strongest absorption falls back to 2.0 per μm, at 4.67 eV.", "Up to 11 eV, the mean ε₂, smoothed by 0.1 eV, has 6 peaks, of which the lowest in energy and the most prominent are 3.2 at 4.3 eV, 4.6 at 5.2 eV, 2.0 at 6.1 eV and 1.9 at 7.5 eV.", "The remaining notes are on the crystal's structure and ground state.", "The crystal's relaxation moved far from the starting structure.", "Its volume ends 10% smaller than in the measured structure from which it began. The calculation leaves out thermal and zero-point expansion."]}, "run_times": {"this_property": ["HSE06 single point with band energies (58 atoms, 12 k-points, bands at 7 k-points): 29 s on 16 vCPUs (AMD EPYC).", "r²SCAN+rVV10 single point with independent-particle optics (58 atoms, 36 k-points, 215 bands, k·p interpolation between the k-points): 41 s on 16 vCPUs (Intel Xeon).", "r²SCAN+rVV10 single point with independent-particle optics (58 atoms, 36 k-points, 1 k-point for the optics, 78 empty bands): 25 s on 16 vCPUs (AMD EPYC).", "Together these used 25 vCPU-minutes."]}}